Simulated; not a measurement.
{"formula": "Ag5CoF8", "space_group": "I-4", "property": "effective masses", "method": {"name": "r²SCAN+U without spin–orbit coupling or phonons, as the bare bands' conductivity masses, averaged over each edge's carriers at 300 K", "program": "The DFT code and BoltzTraP2 26.3.1"}, "notes": ["A carrier's mass is the harmonic mean over directions.", "The distance to the next band is the least at one k-point, among the states within 0.1 eV of the edge.", "A density-of-states mass is that of one band with both spins which would hold as many carriers.", "The moments are held in their order, which a real crystal may have lost at 300 K. Another order, even of nearly the same energy, can halve or double a heavy mass.", "Values are capped at 50 mₑ. A heavier mass is only rough, and the interpolation's noise can make it far too light.", "These masses can depend strongly on the U, and with the same U two codes differed by a quarter in one of our tests. Real carriers in such a crystal may hop as small polarons, which are left out.", "Coordinates of k are in the reciprocal axes of the conventional cell.", "The remaining notes are on the crystal's structure and ground state.", "r²SCAN+U can choose the wrong magnetic order, or give one to a crystal that really has none."], "caution": "Some of these results are doubtful; see the notes after them.", "values": {"electron_mass_mₑ": 13, "electron_masses_by_direction_mₑ": {"in the ab plane": 9.5, "along c": "over 50"}, "electron_density_of_states_mass_mₑ": 16, "effective_density_of_conduction_states_at_300_K_per_cm3": 1.5e+21, "conduction_bottom_at": "zone-boundary point k = (0.5, 0, 0.5)", "distance_to_the_next_conduction_band_of_its_spin_eV": 0.69, "distance_to_the_conduction_bottom_of_the_other_spin_eV": 0.67, "hole_mass_mₑ": 4.1, "hole_masses_by_direction_mₑ": {"in the ab plane": 3.2, "along c": 9.0}, "hole_density_of_states_mass_mₑ": 3.4, "effective_density_of_valence_states_at_300_K_per_cm3": 1.6e+20, "valence_top_at": "Γ", "distance_to_the_next_valence_band_of_its_spin_eV": 0.13, "distance_to_the_valence_top_of_the_other_spin_eV": 0.05}, "structure": {"cell": {"a": 6.798, "c": 7.908}, "sites": [["Ag", "2a", 0, 0, 0], ["Ag", "8g", 0.0795, 0.2555, 0.6388], ["Co", "2c", 0, 0.5, 0.25], ["F", "8g", 0.0562, 0.2203, 0.3138], ["F", "8g", 0.0568, 0.3055, 0.9787]], "relaxed_in": "r²SCAN+U (U = 2.3 eV on Co)", "starting_structure": "a calculated one from the Alexandria database"}, "ground_state": {"method": "r²SCAN+U", "program": "dft", "energy_above_hull_meV_per_atom": 40, "magnetic_order": "ferromagnetic"}, "notes_on_the_results": {"notes": ["Electrons, whose edge lies at the zone-boundary point k = (0.5, 0, 0.5): 9.49 mₑ in the ab plane and 78 along c, with a harmonic mean of 13.4. Their density-of-states mass, that of one band with both spins which would hold as many carriers as all their valleys do, is 15.5 mₑ. At the edge's own wavevector, the next band of its spin lies 2.54 eV higher. Among the states within 0.1 eV of the edge, that vertical distance falls to about 0.69 eV. The other spin's edge lies about 0.67 eV higher.", "HSE06 puts the conduction bottom near k = (0.04, 0, 0.63), so the electrons' masses may differ from these.", "HSE06 puts the valence top near k = (0.04, 0, 0.63), so the holes' masses may differ from these.", "The gap of these bands, 0.58 eV, is well under HSE06's, 1.44, but HSE06 can overstate the gaps of such compounds, so either may be the nearer.", "The real crystal may be a metal, without these band edges.", "The remaining notes are on the crystal's structure and ground state.", "The crystal's relaxation moved far from the starting structure.", "The crystal has moments on Ag, which has no U, and in our tests on such compounds the gap in r²SCAN+U was typically a third of HSE06's."], "on_the_method": {"known_error": "We have no test on magnets or on bands as narrow as its electrons' and holes', whose masses depend strongly on the functional and the U, and whose real carriers often hop as small polarons."}}, "run_times": {"this_property": ["r²SCAN+U single point with band energies, 4 runs (14 atoms, 256 k-points, spin-polarised): from 22 s (bands at 46 k-points) to 66 s (bands at 320 k-points) on 16 vCPUs (AMD EPYC), summing to 3.5 min.", "BoltzTraP2, band interpolation and Boltzmann transport (14 atoms, 10 bands, 297 irreducible k-points): 12 s on 4 vCPUs (Intel Xeon).", "Together these used 57 vCPU-minutes."]}}